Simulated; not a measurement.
{"formula": "Na2YF6", "space_group": "P-62m", "property": "orbital make-up of the electronic states", "method": {"name": "r²SCAN, with Löwdin's projections of the states", "program": "our DFT code", "known_error": "In our tests on 61 crystals, our DFT code and VASP agreed within 0.05 eV on a centre and 1 point on a share nine times in ten, but another choice of orbitals often changes a share by 10 to 60% of itself, and typically moves a centre by 0.1 eV, or by 0.3 for an early metal's d and 0.7 for a metal's p."}, "notes": ["Our DFT code projects the states on free atoms' orbitals, made orthogonal by Löwdin's method, and our own script averages over energy, so counts and shares are approximate.", "A shell's centre is the mean energy of the middle 80% of its filled states, over all its element's atoms, and its marks are the means around their 10% and 90% points. Its count includes its share of the bonds, so a formally empty shell has one too.", "What a shell has below the lowest energy that is counted, as in the 2s bands of N, O and F, is left out, so its count can be short.", "Energies are from the Fermi level, and states are counted down to −12 eV. A shell may have gaps between its marks, so its centre is a mean and needn't be a level. Weight in a distant band can pull a mark far out, and the centre too.", "Densities of states are of both spins, and are converged to about 5%, except beside narrow peaks and in dips. Those at the Fermi level are averaged over about 0.1 eV, so beside a steep edge they take in its tail.", "The rest of the states lies in shells that aren't named, such as most elements' outer s, or in no orbital, as between the atoms. Most metals' empty p shells aren't projected on, so their neighbours' counts and shares take in part of that weight.", "The d shell of Y is wide enough to take in part of the neighbours' states, so its weight in the filled states and at the Fermi level can be too high.", "The remaining notes are on the crystal's structure and ground state.", "r²SCAN can give a metal moments that are too large, or that the real one lacks, and can choose the wrong order."], "caution": "The crystal's structure or ground state is in some doubt; see the notes after the results.", "values": {"filled_shells": {"Y 4d": {"electrons_per_atom": 0.9, "centre_eV": -2.34, "lower_mark_eV": -3.1, "upper_mark_eV": -1.1}, "F 2p": {"electrons_per_atom": 5.6, "centre_eV": -1.44, "lower_mark_eV": -2.7, "upper_mark_eV": -0.5}}, "states_at_the_fermi_level_per_eV_per_atom": 0.83, "mean_states_per_eV_per_atom_in_ranges_from_the_fermi_level": {"−1.5 to 0 eV": 1.43, "−0.3 to 0 eV": 0.71, "0 to 0.3 eV": 0.37, "0 to 1.5 eV": 0.073}, "shares_at_the_fermi_level_percent": {"F 2p": 99, "the rest": 1}, "states_at_the_fermi_level_per_eV_per_atom_of_its_element": {"Y 4d": 0.01, "F 2p": 1.24}}, "structure": {"cell": {"a": 5.972, "c": 3.531}, "sites": [["Na", "2c", "1/3", "2/3", 0], ["Y", "1b", 0, 0, 0.5], ["F", "3f", 0.2508, 0, 0], ["F", "3g", 0.6223, 0, 0.5]], "relaxed_in": "r²SCAN", "starting_structure": "a calculated one from the Alexandria database"}, "ground_state": {"method": "r²SCAN", "program": "our DFT code", "energy_above_hull_meV_per_atom": 70, "magnetic_order": "ferromagnetic", "kind_of_order_is_decided_in_this_method": false}, "notes_on_the_results": {"notes": ["Within 1.5 eV of the Fermi level the density of states, per eV and atom and averaged over about 0.1 eV, is highest (2.15) at −0.65 eV. It stays above half of that from −1.88 to −0.48 eV, which reaches beyond those 1.5 eV. Within 1.5 eV of the Fermi level it is lowest (0.000) at the upper end of that range.", "The remaining notes are on the crystal's structure and ground state.", "The magnetic order is undecided, since the lowest states are too close to rank with confidence.", "The crystal's carriers and moments are those of holes in its anions' p bands. A functional without exact exchange spreads such holes too far, and so can a hybrid on the same symmetric structure. A real crystal would probably trap them, on single anions or in bonds between two, and not be a magnetic metal."]}, "run_times": {"this_property": ["Our DFT code, r²SCAN single point with density of states (9 atoms, 490 k-points, 3,211-point k-mesh for the density of states, spin-polarised): 37 s on 16 vCPUs (Intel Xeon)."]}}